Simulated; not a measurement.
{"formula": "LaCuW2O8", "space_group": "P-1", "property": "electric field gradients and quadrupole couplings", "method": {"name": "r²SCAN", "program": "dft", "known_error": "In our tests on 74 crystals, 83 quadrupole couplings of various elements lay typically 10% from the measured ones, and within 25% four times in five, though small ones can be far off."}, "notes": ["The gradients are for atoms at rest. Vzz is the tensor's principal value of largest size. A coupling is the size of eQVzz/h, for the isotope's tabulated quadrupole moment Q (Stone, IAEA, INDC(NDS)-0833, 2021). A site's number counts its element's sites in the structure's order.", "Spin–orbit coupling is left out, which can move the gradients at and beside W. In our tests it moved some heavy elements' by next to nothing, and Bi's in Bi₂Se₃ by over half.", "We haven't compared a gradient at W with measurement, so the known error doesn't cover it.", "The remaining notes are on the crystal's structure and ground state.", "A crystal with this formula and space group has been made, but this one began from another, predicted structure, and needn't have the same arrangement of atoms.", "r²SCAN binds monovalent Cu in oxides too weakly against divalent Cu and the metal, by about 0.1 eV for each Cu atom in our test against measurement. So it makes Cu₂O unstable against CuO and Cu, though the real one is stable.", "r²SCAN puts Cu's and Ag's filled d levels too high, so such a compound's gap is typically 0.8 to 1.5 eV too narrow, and can close."], "caution": "Some of these results are doubtful; see the notes after them.", "structure": {"cell": {"a": 4.969, "b": 6.058, "c": 6.368, "alpha": 109.22, "beta": 92.69, "gamma": 110}, "sites": [["La", "1a", 0, 0, 0], ["Cu", "1f", 0.5, 0, 0.5], ["W", "2i", 0.2441, 0.477, 0.6627], ["O", "2i", 0.022, 0.6854, 0.6568], ["O", "2i", 0.0174, 0.2599, 0.7705], ["O", "2i", 0.4694, 0.299, 0.5217], ["O", "2i", 0.4863, 0.7207, 0.9109]], "relaxed_in": "r²SCAN", "starting_structure": "a calculated one from the Alexandria database"}, "values": {"sites": {"La": {"Vzz_1e21_V_per_m2": 15.0, "asymmetry": 0.37, "isotope": "139La", "quadrupole_coupling_size_MHz": 74.8, "highest_NQR_line_MHz": 15.8}, "Cu": {"Vzz_1e21_V_per_m2": -8.8, "asymmetry": 0.49, "Vzz_axis": "towards a neighbouring O", "isotope": "63Cu", "quadrupole_coupling_size_MHz": 46.8, "highest_NQR_line_MHz": 24.3}, "W": {"Vzz_1e21_V_per_m2": 20.8, "asymmetry": 0.99}, "O1": {"Vzz_1e21_V_per_m2": 2.82, "asymmetry": 0.59, "isotope": "17O", "quadrupole_coupling_size_MHz": 1.74, "highest_NQR_line_MHz": 0.493}, "O2": {"Vzz_1e21_V_per_m2": 1.15, "asymmetry": 0.57, "isotope": "17O", "quadrupole_coupling_size_MHz": 0.711, "highest_NQR_line_MHz": 0.202}, "O3": {"Vzz_1e21_V_per_m2": 3.82, "asymmetry": 0.84, "isotope": "17O", "quadrupole_coupling_size_MHz": 2.37, "highest_NQR_line_MHz": 0.643}, "O4": {"Vzz_1e21_V_per_m2": -1.91, "asymmetry": 0.87, "isotope": "17O", "quadrupole_coupling_size_MHz": 1.18, "highest_NQR_line_MHz": 0.319}}}, "ground_state": {"method": "r²SCAN", "program": "dft", "energy_above_hull_meV_per_atom": 26, "magnetic_order": "none"}, "notes_on_the_results": {"notes": ["By Löwdin's projections, Cu's d orbitals hold 9.68 electrons, and dxy + dx²−y² − (dxz + dyz)/2 − dz² is +0.25, with z along the axis of Vzz. These counts move charge from anions to cations, so they compare only between sites with like neighbours, and to about 0.03 electron. A positive imbalance makes Vzz more positive, but uneven p orbitals, which aren't counted, often outweigh it.", "Where the asymmetry is near 1, Vzz's sign and axis say little.", "The remaining notes are on the crystal's structure and ground state.", "Another structure of this formula, a measured one (COD 2002489) in space group P-1 too but with its atoms arranged differently, lies 13 meV per atom below the crystal."]}, "run_times": {"this_property": ["r²SCAN single point with electric field gradients (12 atoms, 240 k-points): 11 s on 16 vCPUs (AMD EPYC).", "r²SCAN single point (12 atoms, 240 k-points): 13 s on 16 vCPUs (AMD EPYC).", "Together these used 6.4 vCPU-minutes."]}}